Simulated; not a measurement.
{"material": "amorphous Hf₀.₈Sr₀.₂O₁.₅₄N₀.₁₇ on GaN", "family": "amorphous insulators on GaN and silicon carbide", "design": {"channel": "GaN", "host": "Hf", "guest": "Sr", "share": 0.2, "nitrogen": 0.1}, "what": "band alignment of amorphous Hf₀.₈Sr₀.₂O₁.₅₄N₀.₁₇ on GaN(0001)", "method": "The line-up is the mean of 10 stacks in r²SCAN, and the insulator's edges are the median of 6 vibrating cells in dielectric-dependent PBE0. All were quenched with the learned potential PET-MAD. The channel's edges are HSE06's, with spin–orbit coupling. The code is our DFT code, but for the channel's lattice and spin–orbit shift and the permittivity, which are VASP's. The interfaces are abrupt, with no interlayer. A stack has a gap if r²SCAN gives it over 0.3 eV at its one k-point. The others are averaged in, and the barriers are unsound if they are the majority. The optical permittivity is from r²SCAN in VASP.", "check_against_measurements": {"summary": "Barriers for holes were compared with 18 photoemission values from three groups, mostly of simple oxides on GaN. A change of insulator within one group's values was 0.63 eV off, against 1.03 eV for predicting no change, but among the metal oxides alone it was hardly better than predicting no change. Barriers for electrons failed the same check (1.6 eV off, no better than no change), and oxynitrides, the interface's own dipole and the other properties are unchecked.", "properties": {"barrier for holes": {"bar": "missed, with an error in a change of 0.63 eV, where 0.5 was allowed and predicting no change gives 1.03", "least_change_taken_as_resolved": "0.65 eV"}}, "failed": {"barrier for electrons": "an error in a change of 1.63 eV, against a bar of 0.50 and 1.60 for predicting no change"}}, "known_limit": "Against 12 measured cases on GaN and SiC, ten of this method's conduction edges were within about 0.8 eV, as often high as low. MgO's was about 3 eV too low, and that of an oxide of Al and Ti 1.5 eV too high. So a change in the barrier for electrons between insulators was no better than predicting none.", "caveats": ["By our own rule, a cell is partly crystallised if its cations' strongest Bragg peak is over half a perfect crystal's. Glassy ones have 0.15 to 0.4 of it, and some lie between.", "The hybrid's gaps of these glasses can miss those of real films by about 2 eV either way. Silica's is 9.9 eV against a measured 8.9 (Afanas'ev and Stesmans, 2000), and MgO's barriers on GaN are 2.3 eV for holes and 0.1 for electrons, against a measured 1.2 and 2.8 (Supardan and colleagues, 2019)."], "against_photoemission": "This very pair wasn't compared. In the check's HfO₂ on GaN, the barrier for holes is 0.31 eV above the median of 2 series of measurements (whose values span 1.3 eV). Nitrogen moves the valence edge, and this design may miss by another amount.", "percent_of_stacks_with_a_gap": 100.0, "channel_gap_ev": 3.154, "values": {"electron_barrier_ev": 1.923, "hole_barrier_ev": 0.24, "insulator_gap_ev": 5.317, "density_g_cm3": 7.893, "optical_permittivity": 4.0}, "standard_errors_of_sampling": {"electron_barrier_ev": 0.12, "hole_barrier_ev": 0.117, "insulator_gap_ev": 0.047, "density_g_cm3": 0.13, "optical_permittivity": 0.066}, "partly_crystallised_but_counted_with_the_rest": {"stacks": "0 of 10", "cells_of_the_glass": "0 of 6"}, "definitions": "The barrier for holes is the channel's valence edge less the insulator's, and that for electrons is the insulator's conduction edge less the channel's. By our own rule, the glass's valence edge passes over one filled level for every 20 anions, which in oxides usually puts it 0.2 to 0.7 eV under the highest, and with nitrogen can put it further. Its conduction edge passes over up to as many empty levels that are spread over fewer than ten atoms.", "run_times": ["r²SCAN and HSE06 on the channel's crystal in our DFT code (4 atoms): 11 s on 16 vCPUs (Intel Xeon).", "melt, quench and vibrations of the glass with PET-MAD, 6 runs (95 atoms): 1,537 to 1,838 s each on 4 vCPUs (AMD EPYC).", "r²SCAN relaxation of the glass in our DFT code, 6 runs (95 atoms): 210 to 334 s each on 16 vCPUs (AMD EPYC).", "levels of the glass in our DFT code, once with HSE06 and twice with dielectric-dependent PBE0, 6 runs (95 atoms): 499 to 830 s each on 16 vCPUs (AMD EPYC, Intel Xeon).", "melt and quench of the insulator on the channel with PET-MAD, 10 runs (285 atoms): 581 to 1,818 s each on 16 vCPUs (AMD EPYC, Intel Xeon).", "r²SCAN relaxation of the stack in our DFT code, 10 runs (375 atoms): 458 to 1,048 s each on 16 vCPUs (AMD EPYC)."]}